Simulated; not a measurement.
{"formula": "Na5AgI6", "space_group": "C2/m", "property": "relaxed structure and formation energy", "method": {"name": "r²SCAN+rVV10", "program": "our DFT code"}, "notes": ["A learned potential took the relaxation's first steps, and DFT finished it. No distortion of lower symmetry was looked for, except any that an order of spins or orbitals brings, so the crystal may be unstable against one.", "The values with spin–orbit coupling rest on a further run, with no atom moved. All the others leave it out. In our tests on six compounds, our DFT code and VASP differed by 0.01 eV per atom on average in the coupling's effect on the formation energy.", "The hull is built from a list of measured and predicted phases of these elements, in the same method. Most of those were relaxed by a learned potential and then loosely by DFT, which in a few left the potential's cell as it was.", "In our tests the cohesive energies of 22 transition metals missed by 0.4 eV per atom on average, and a compound carries its elements' errors in proportion.", "A label such as Na1 counts that element's sites, in the structure's order.", "The formation energy is relative to bcc Na, fcc Ag and solid I₂.", "Our list of phases has no other structure of this formula, so none was compared.", "r²SCAN+rVV10 puts Cu's and Ag's filled d levels too high, so such a compound's gap is typically 1 to 2 eV too narrow, and can close."], "structure": {"cell": {"a": 7.76, "b": 13.448, "c": 7.758, "beta": 109.44}, "sites": [["Na", "2a", 0, 0, 0], ["Na", "4g", 0, 0.3321, 0], ["Na", "4h", 0, 0.1664, 0.5], ["Ag", "2d", 0, 0.5, 0.5], ["I", "4i", 0.2569, 0, 0.7437], ["I", "8j", 0.2447, 0.3371, 0.7457]], "relaxed_in": "r²SCAN+rVV10", "before_relaxation": {"source": "a calculated one from the Alexandria database", "space_group": "C2/m", "cell": {"a": 7.905, "b": 13.735, "c": 7.903, "beta": 109.31}, "sites": [["Na", "2a", 0, 0, 0], ["Na", "4g", 0, 0.3327, 0], ["Na", "4h", 0, 0.1669, 0.5], ["Ag", "2d", 0, 0.5, 0.5], ["I", "4i", 0.2601, 0, 0.7395], ["I", "8j", 0.2455, 0.3376, 0.7468]]}}, "values": {"formation_energy_eV_per_atom": -1.258, "energy_above_hull_meV_per_atom": 13, "cohesive_energy_eV_per_atom": 2.72, "band_gap_eV": 3.38, "gap_is_direct": false, "least_direct_gap_eV": 3.58, "density_g_per_cm3": 4.28, "volume_Å3_per_atom": 31.81, "magnetic_order": "none", "formation_energy_with_spin_orbit_eV_per_atom": -1.244, "band_gap_with_spin_orbit_eV": 3.3, "least_direct_gap_with_spin_orbit_eV": 3.44, "dimensions_of_bonding": 3, "is_polar": false, "nearest_neighbours_Å": {"Ag–I": 3.08, "Na–I": 3.16}, "neighbours": {"Na1": "6 I (4 at 3.16 and 2 at 3.25 Å) [NaI₆ octahedron]", "Na2": "6 I (2 at 3.16, 2 at 3.18 and 2 at 3.22 Å) [NaI₆ octahedron]", "Na3": "6 I (4 at 3.17 and 2 at 3.18 Å) [NaI₆ octahedron]", "Ag": "6 I (2 at 3.08 and 4 at 3.10 Å) [AgI₆ octahedron]", "I1": "1 Ag at 3.08 Å and 5 Na (2 at 3.17, 2 at 3.18 and 1 at 3.25 Å)", "I2": "1 Ag at 3.10 Å and 5 Na at 3.16 to 3.22 Å"}, "lowest_mixture_of_other_formulas": [{"formula": "NaI", "space_group": "Fm-3m", "share_of_atoms": 0.833, "formation_energy_eV_per_atom": -1.472, "structure_is_from": "the Materials Project"}, {"formula": "AgI", "space_group": "P6_3mc", "share_of_atoms": 0.167, "formation_energy_eV_per_atom": -0.269, "structure_is_from": "the Materials Project"}], "energy_above_that_mixture_meV_per_atom": 13}, "notes_on_the_results": {"notes": ["Through their 6 I, Na1 and Na2 each share edges with 10 Na and 2 Ag, and corners with 4 Na (Na–I–Na 177 to 178°) and 2 Ag. Through its 6 I, Na3 shares edges with 9 Na and 3 Ag, and corners with 6 Na (Na–I–Na 177 to 178°). Through its 6 I, Ag shares edges with 12 Na, and corners with 6 Na.", "The relaxed crystal is itself among the listed phases, one from Alexandria.", "No moments survive from a start with parallel spins.", "The band gap is indirect, from the zone-boundary point k = (0, 1, 0) to Γ. The least direct gap lies at Γ. Here k is in the reciprocal axes of the conventional cell."], "on_the_method": {"known_error": "On compounds with a large volume per atom in our tests, it missed measured formation enthalpies by 0.06 eV per atom and volumes by 1.7% on average. Its competing phases and elements may have used any of our builds. Put on one zero, their energies agreed within 0.13 meV per atom in nine of ten, but about one magnetic run in fifty ended in another state."}}, "run_times": {"relaxation_and_ground_state": ["The learned potential PET-MAD, first guess at the structure, which DFT may not use (12 atoms): 18 s on 4 vCPUs (Intel Xeon).", "Our DFT code, r²SCAN+rVV10 single point, 2 runs (12 atoms, 3×3×3 k-mesh): 9 s and 13 s (spin-polarised) on 4 vCPUs (Intel Xeon).", "Our DFT code, r²SCAN+rVV10 single point (12 atoms, 108 k-points): 10 s on 16 vCPUs (Intel Xeon).", "Our DFT code, r²SCAN+rVV10 relaxation (12 atoms, 3×3×3 k-mesh, 5 steps): 11 s on 16 vCPUs (Intel Xeon).", "Our DFT code, r²SCAN+rVV10 single point with band energies (12 atoms, 3×3×3 k-mesh, bands at 81 k-points): 10 s on 16 vCPUs (Intel Xeon).", "Our DFT code, r²SCAN+rVV10 single point with band energies (12 atoms, 3×3×3 k-mesh, bands at 21 k-points): 22 s on 4 vCPUs (Intel Xeon).", "Our DFT code, r²SCAN+rVV10+SOC single point with band energies (12 atoms, 3×3×3 k-mesh, bands at 9 k-points): 33 s on 16 vCPUs (Intel Xeon).", "Together these used 21 vCPU-minutes."]}}